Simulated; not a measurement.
{"formula": "LiCe3S6", "space_group": "Cmc2_1", "property": "altermagnetism and spin splitting", "method": {"name": "r²SCAN", "program": "dft", "known_error": "Its classing of a given order agreed with a second analysis for all 137 antiferromagnets in our tests, and r²SCAN overstated the largest splitting by 40% in the one metal that we set against photoemission (Yang et al., arXiv:2405.12575)."}, "notes": ["These values belong to the calculated collinear order, which may well not be the real one, and another order would have others.", "The remaining notes are on the crystal's structure and ground state.", "r²SCAN leaves the 4f electron of trivalent Ce at the Fermi level, which can make an insulator a metal. A partly filled 4f shell has several states in r²SCAN, and a calculation can end in one that is up to 0.1 eV per atom above the lowest.", "Beside the open 4f shell of trivalent Ce, Eu or Yb, the gap in r²SCAN usually opens at the 4f levels, and was 4 to 8 times too narrow in our tests on five oxides.", "r²SCAN can choose the wrong magnetic order, or give one to a crystal that really has none."], "caution": "The crystal's structure or ground state is in some doubt; see the notes after the results.", "values": {"is_altermagnet": true, "largest_spin_moment_within_a_sphere_μB": 0.56, "wave_type": "d", "mean_splitting_in_the_top_1_eV_of_filled_states_eV": 0.003, "mean_splitting_in_the_bottom_1_eV_of_empty_states_eV": 0.003, "largest_splitting_in_those_filled_states_eV": 0.023, "is_clearly_below_other_sorts_of_order": false, "best_other_order_less_best_altermagnet_meV_per_magnetic_atom": -0.1}, "structure": {"cell": {"a": 10.753, "b": 13.24, "c": 6.688}, "sites": [["Li", "4a", 0, 0.1909, 0], ["Ce", "4a", 0, 0.3914, 0.3789], ["Ce", "8b", 0.1799, 0.1048, 0.4681], ["S", "4a", 0, 0.0276, 0.183], ["S", "4a", 0, 0.2289, 0.6345], ["S", "8b", 0.1599, 0.4723, 0.6709], ["S", "8b", 0.1683, 0.2693, 0.1956]], "relaxed_in": "r²SCAN", "starting_structure": "a calculated one from the Alexandria database"}, "ground_state": {"method": "r²SCAN", "program": "dft", "energy_above_hull_meV_per_atom": 26, "magnetic_order": "antiferromagnetic", "kind_of_order_is_decided_in_this_method": false}, "notes_on_the_results": {"notes": ["In the calculated order, spins are parallel out to 3.87 Å, and opposed in all of the Ce2–Ce2 pairs at 4.35 Å and in all at 5.31 Å. An element's sites are numbered as they come in the structure. The real crystal's pattern can be another.", "It is an altermagnet, of d-wave type. No translation or inversion takes one spin's atoms to the other's, but a twofold screw rotation does. So the two spins' bands are split, with a sign that changes across two surfaces through Γ. Of the orders that were searched, the best that isn't an altermagnet lies within 1 meV per magnetic atom of it, which is too close to rank. That compares the best order of each sort on the structure and k-points of the search's rougher runs, and so leaves out what each gains by relaxing. An order that alternates from cell to cell is no altermagnet. For each of the 5 distinct ways to double the cell, the one that is most like this order was also run, with no atom moved from this order's own relaxed structure. The lowest of those, which alternates across the (110) planes, lies within 1 meV per magnetic atom of it, which is too close to rank. The energy that is given for the best other order counts the lowest of the doubled cells too.", "The splittings leave out spin–orbit coupling, and are between each band and the same band of the other spin at its k-point. A mean splitting is over a mesh of 251 k-points that is skewed to keep off the planes where symmetry allows no splitting. The largest splitting found in the top 1 eV of the filled states is 0.023 eV, between −0.99 and −0.97 eV from the valence top, at a point near k = (0, 0.6, 0.3). Bands are paired in order of energy, which understates a splitting where they cross. Here k is in the reciprocal axes of the conventional cell.", "The remaining notes are on the crystal's structure and ground state.", "The magnetic order is undecided, since the lowest states are too close to rank with confidence."]}, "run_times": {"this_property": ["r²SCAN single point with band energies (20 atoms, 90 k-points, bands at 125 k-points, spin-polarised): 2.9 min on 16 vCPUs (Intel Xeon).", "r²SCAN single point, 6 runs (spin-polarised): from 46 s (20 atoms, 64 k-points) to 2.8 min (40 atoms, 32 k-points) on 16 vCPUs (Intel Xeon), summing to 8.4 min.", "Together these used 3.0 vCPU-hours."]}}